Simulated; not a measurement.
{"formula": "CaCo3Si2", "space_group": "P6/mmm", "property": "Bader charges", "method": {"name": "r²SCAN, with Bader's analysis of the density", "program": "our DFT code", "known_error": "In our tests on over 100 crystals, our DFT code's and VASP's mean charges of an element differed by 0.01 e in the median, and by about 0.3 e at most, in perchlorates, where our DFT code's match a calculation with all the electrons."}, "notes": ["A Bader charge is not an oxidation state: in a salt it's usually smaller, and in an alloy it also counts how the atoms share the space.", "Our own script averages the atoms' charges, and gives any maximum of the density on a bond between two like atoms of a non-metal or metalloid to those atoms.", "Electrons between the atoms, as in an electride, count as an atom's unless the density has a maximum there.", "The remaining notes are on the crystal's structure and ground state.", "r²SCAN puts the magnetic metals Cr, Fe and Co too low in energy beside many of their compounds, so one that has been made can seem unstable, most of all where that element is among its competing phases.", "r²SCAN can give a metal moments that are too large, or that the real one lacks, and can choose the wrong order."], "caution": "The crystal's structure or ground state is in some doubt; see the notes after the results.", "structure": {"cell": {"a": 5.172, "c": 3.512}, "sites": [["Ca", "1a", 0, 0, 0], ["Co", "3g", 0.5, 0, 0.5], ["Si", "2c", "1/3", "2/3", 0]], "relaxed_in": "r²SCAN", "starting_structure": "a calculated one from the Alexandria database"}, "values": {"mean_charges_e": {"Ca": 1.36, "Co": -0.52, "Si": 0.1}, "mean_basin_volumes_Å3": {"Ca": 12.2, "Co": 14.3, "Si": 13.1}}, "ground_state": {"method": "r²SCAN", "program": "our DFT code", "energy_above_hull_meV_per_atom": 86, "magnetic_order": "antiferromagnetic"}, "notes_on_the_results": {"notes": ["The remaining notes are on the crystal's structure and ground state.", "In its magnetic order, a distortion strains the crystal by up to 0.9%, which is averaged out in the structure that is given."]}, "run_times": {"this_property": ["Our DFT code, r²SCAN single point with Bader charges (12 atoms, 700 k-points, spin-polarised): 39 s on 16 vCPUs (AMD EPYC)."]}}